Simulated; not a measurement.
{"formula": "Ca4SnS5", "space_group": "I4", "property": "band gap", "method": {"name": "HSE06, without phonons or spin–orbit coupling, but for the values that name the coupling", "program": "dft", "known_error": "In our tests on 150 semiconductors to which it gave 1 to 4 eV, HSE06 missed the measured gap by 0.3 eV on average, and was up to about 1 eV too narrow in ionic ones."}, "notes": ["The change that spin–orbit coupling makes to the gap is from HSE06 made self-consistent with it.", "Coordinates of k are in the reciprocal axes of the conventional cell."], "structure": {"cell": {"a": 9.07, "c": 5.732}, "sites": [["Ca", "8c", 0.1027, 0.3002, 0], ["Sn", "2a", 0, 0, 0.4941], ["S", "2a", 0, 0, 0.0238], ["S", "8c", 0.1028, 0.3054, 0.4988]], "relaxed_in": "r²SCAN", "starting_structure": "a calculated one from the Alexandria database"}, "values": {"band_gap_eV": 2.12, "gap_type": "indirect", "valence_top_at": "zone-boundary point k = (0.5, 0.5, 0.5)", "conduction_bottom_at": "zone-boundary point k = (0.5, 0.5, 0)", "least_direct_gap_eV": 2.34, "least_direct_gap_at": "zone-boundary point k = (0.5, 0, 0.5)", "band_gap_with_spin_orbit_eV": 2.12, "least_direct_gap_with_spin_orbit_eV": 2.28}, "ground_state": {"method": "r²SCAN", "program": "dft", "energy_above_hull_meV_per_atom": 32, "band_gap_eV": 1.69, "band_gap_with_spin_orbit_eV": 1.68, "magnetic_order": "none"}, "run_times": {"this_property": ["HSE06 single point with band energies, 2 runs (10 atoms): 13 s (3×3×3 k-mesh, bands at 3 k-points) and 18 s (45 k-points, bands at 5 k-points) on 16 vCPUs (AMD EPYC).", "HSE06+SOC single point with band energies (10 atoms, 3×3×3 k-mesh, bands at 3 k-points): 71 s on 16 vCPUs (AMD EPYC).", "Together these used 27 vCPU-minutes."]}}